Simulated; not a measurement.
{"formula": "Li2Y2NpS6", "space_group": "C2/m", "property": "effective masses", "method": {"name": "r²SCAN without spin–orbit coupling or phonons, as the bare bands' conductivity masses, averaged over each edge's carriers at 300 K", "program": "The DFT code and BoltzTraP2 26.3.1"}, "notes": ["A carrier's mass is the harmonic mean over directions.", "The distance to the next band is the least at one k-point, among the states within 0.1 eV of the edge.", "The moments are held in their order, which a real crystal may have lost at 300 K. Another order, even of nearly the same energy, can halve or double a heavy mass.", "Values are capped at 50 mₑ. A heavier mass is only rough, and the interpolation's noise can make it far too light.", "In reality an actinide's 5f bands are much changed by spin–orbit coupling and by correlation, which are left out, so the figures for any edge that is made of them are only a rough guide.", "The remaining notes are on the crystal's structure and ground state.", "A partly filled 5f shell has several states in r²SCAN, and a calculation can end in one that is up to 0.1 eV per atom above the lowest, with another gap and another ranking of the magnetic orders.", "The ground state's moments on neptunium are the spins alone, without the orbital moments that spin–orbit coupling brings. The real moments on neptunium, and their order, may be quite different, or they may vanish.", "r²SCAN puts the filled 5f levels of neptunium too high and the empty ones too low, so the real gap may be much wider than r²SCAN's.", "With spin–orbit coupling a gap in r²SCAN is usually too narrow, so it needn't be nearer the real one than the gap without.", "r²SCAN can choose the wrong magnetic order, or give one to a crystal that really has none."], "caution": "Some of these results are doubtful; see the notes after them.", "values": {"electron_mass_mₑ": 4.6, "electron_masses_by_direction_mₑ": {"along b": 1.9, "along a": 8.2, "normal to the ab plane": "over 50"}, "electron_density_of_states_mass_mₑ": 7.3, "effective_density_of_conduction_states_at_300_K_per_cm3": 4.9e+20, "distance_to_the_next_conduction_band_of_its_spin_eV": 0.0, "hole_mass_mₑ": 13, "hole_masses_by_direction_mₑ": {"along a": 7.5, "along b": 17, "normal to the ab plane": 27}, "hole_density_of_states_mass_mₑ": 13, "effective_density_of_valence_states_at_300_K_per_cm3": 1.1e+21, "distance_to_the_next_valence_band_of_its_spin_eV": 0.0}, "structure": {"cell": {"a": 6.856, "b": 11.854, "c": 6.528, "beta": 109.96}, "sites": [["Li", "4g", 0, 0.1686, 0], ["Y", "4h", 0, 0.335, 0.5], ["Np", "2c", 0, 0, 0.5], ["S", "4i", 0.2431, 0, 0.2567], ["S", "8j", 0.2399, 0.1679, 0.7428]], "relaxed_in": "r²SCAN", "starting_structure": "a calculated one from the Alexandria database"}, "ground_state": {"method": "r²SCAN", "program": "dft", "energy_above_hull_meV_per_atom": 28, "magnetic_order": "antiferromagnetic"}, "notes_on_the_results": {"notes": ["Electrons: 1.95 mₑ along b, 8.24 along a and 88 normal to the ab plane, with a harmonic mean of 4.65. Their density-of-states mass, with all bands and valleys, is 7.28 mₑ. At the edge's own wavevector, the next band of its spin lies 0.12 eV higher. Among the states within 0.1 eV of the edge, that vertical distance falls to zero.", "The gap of these bands, 1.51 eV, is well under HSE06's, 2.88, so their edges may be other states than the real ones, or have other shapes.", "The magnetic cell is twice as large as the crystal's primitive cell. That folds the bands, so the next band can be the same one, brought from another wavevector."], "on_the_method": {"known_error": "We have no test on magnets or on bands as narrow as its electrons' and holes', whose masses depend strongly on the functional, and whose real carriers often hop as small polarons."}}, "run_times": {"this_property": ["r²SCAN single point with band energies, 6 runs (22 atoms, 96 k-points, spin-polarised): from 55 s (bands at 1 k-point) to 2.8 min (bands at 320 k-points) on 16 vCPUs (Intel Xeon), summing to 12 min.", "BoltzTraP2, band interpolation and Boltzmann transport (22 atoms, 16 bands, 288 irreducible k-points): 7 s on 4 vCPUs (Intel Xeon).", "Together these used 3.2 vCPU-hours."]}}